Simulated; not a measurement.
{"formula": "CrNb2Se4", "space_group": "C2/m", "property": "surface energy and work function", "of": {"face": "(1 0 0)", "termination": "half a plane of Cr, with Se at 1.27 Å beneath it as cut"}, "method": {"name": "r²SCAN on a slab", "program": "dft", "known_error": "In our r²SCAN tests on four faces of Fe and Ni, work functions were 0.25 to 1.0 eV too low, and Fe's mean surface energy matched measurement; other magnets' are untested."}, "notes": ["Those differ slightly, which adds to the error of any difference between the runs, and can by itself fail a check.", "The slab was started in the crystal's magnetic order, and no other was tried at the face.", "The surface stress is rough: in our test on one face of a metal, it went from 0.8 to 1.9 N/m with the mesh and the thickness.", "The moments are sizes, for each element's outermost atoms, however deep those lie. Each is within a sphere whose radius is about 0.4 of its atom's shortest bond, so a change in that bond at the face changes the value by that alone.", "The cut leaves half of one plane on each side, and a face that ends in a whole plane can have very different values.", "The cut breaks 13.4 Cr–Se (2.60 to 2.62 Å) and 4.5 Cr–Nb (3.24 Å) bonds per nm², for the two new faces together.", "The slab is bare and stoichiometric. A learned potential (PET-OMat) chose its cut and starting positions, from which r²SCAN relaxed it. A reconstruction may have been missed, and no other thickness was tried.", "The remaining notes are on the crystal's structure and ground state.", "Without a U, r²SCAN can turn an insulating sulfide or selenide with moments into a metal, as r²SCAN did GaV₄S₈ in our tests, though most such metals had no gap in HSE06 either.", "r²SCAN can give a metal moments that are too large, or that the real one lacks, and can choose the wrong order.", "r²SCAN puts the magnetic metals Cr, Fe and Co too low in energy beside many of their compounds, so this crystal's energy above the hull may be too high."], "structure": {"cell": {"a": 13.767, "b": 3.517, "c": 6.366, "beta": 115.23}, "sites": [["Cr", "2a", 0, 0, 0], ["Nb", "4i", 0.2568, 0, 0.3232], ["Se", "4i", 0.1023, 0, 0.4503], ["Se", "4i", 0.3635, 0, 0.0197]], "relaxed_in": "r²SCAN", "starting_structure": "a measured one from the Crystallography Open Database", "slab": {"atoms": 56, "thickness_A": 12.5, "surface_cell": {"a": 7.03, "b": 12.73, "gamma": 90.0}}}, "values": {"surface_energy_J_per_m2": 0.72, "work_function_eV": 3.79, "tensile_surface_stress_averaged_over_directions_N_per_m": 0.1, "outer_atoms_move_out_from_slab_middle_A": {"Cr": -0.37}, "moment_within_spheres_of_topmost_atoms_μB": {"Cr": 3.59}, "their_moment_within_spheres_in_the_crystal_μB": {"Cr": 3.28}}, "ground_state": {"method": "r²SCAN", "program": "dft", "energy_above_hull_meV_per_atom": 19, "magnetic_order": "antiferromagnetic"}, "run_times": {"this_property": ["The learned potential PET-OMat, first guess at the structure, which DFT may not use (14 atoms): 12 s on 4 vCPUs (AMD EPYC).", "The learned potential PET-OMat, screening and relaxations of candidate slabs, 3 runs (at most 96 atoms): from 58 s (1 face) to 3.7 min (15 faces) on 16 vCPUs, summing to 6.6 min.", "r²SCAN relaxation in a fixed cell, 3 runs (spin-polarised, cell with vacuum): from 49 s (28 atoms, 33 k-points, 5 steps) to 5.0 min (28 atoms, 44 k-points, 6 steps) on 16 vCPUs (AMD EPYC), summing to 8.6 min.", "r²SCAN single point, 4 runs (spin-polarised): from 58 s (28 atoms, 64 k-points, cell with vacuum) to 3.4 min (28 atoms, 440 k-points) on 16 vCPUs (AMD EPYC), summing to 8.9 min.", "r²SCAN single point (56 atoms, 40 k-points, spin-polarised, cell with vacuum): 9.2 min on 32 vCPUs (AMD EPYC).", "r²SCAN single point (28 atoms, 80 k-points, spin-polarised, cell with vacuum): 25 min on 16 vCPUs (AMD EPYC).", "Together these used 18 vCPU-hours.", "These runs were for 3 cuts of its faces together."]}}